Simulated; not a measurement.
{"formula": "C15H8OCl4", "space_group": "P1", "property": "relaxed structure and formation energy", "method": {"name": "r²SCAN+rVV10", "program": "dft", "known_error": "On molecular and organic crystals with hydrogen in our tests, none with a Hubbard U, it put 14 formation energies 0.1 eV per atom below their measured enthalpies, and made volumes 5% too small, on average. Its competing phases and elements may have used any of our builds. Put on one zero, their energies agreed within 0.13 meV per atom in nine of ten, but about one magnetic run in fifty ended in another state."}, "notes": ["The hull is built from a list of measured and predicted phases of these elements, in the same method. Most of those were relaxed by a learned potential and then loosely by DFT, which in a few left the potential's cell as it was.", "The formation energy leaves out zero-point energy, which matters with so much hydrogen.", "The cohesive energy is relative to free atoms, and not to free molecules.", "An organic compound can lie far above the hull and still keep, since its bonds change only over high barriers.", "A label such as C1 counts that element's sites, in the structure's order.", "The formation energy is relative to graphite, H₂ molecules, O₂ molecules and Cl₂ molecules.", "Our list of phases has no other structure of this formula, so none was compared.", "In a crystal of molecules, the gap in r²SCAN+rVV10 was typically 35 to 45% narrower than by G₀W₀ in our tests."], "values": {"formation_energy_eV_per_atom": -0.08, "energy_above_hull_meV_per_atom": 252, "cohesive_energy_eV_per_atom": 5.17, "band_gap_eV": 2.34, "gap_is_direct": false, "least_direct_gap_eV": 2.44, "density_g_per_cm3": 1.73, "volume_Å3_per_atom": 11.87, "magnetic_order": "none", "dimensions_of_bonding": 0, "is_polar": true, "nearest_neighbours_Å": {"C–H": 1.08, "C–O": 1.23, "C–C": 1.35, "C–Cl": 1.72}, "neighbours": {"C1, C7, C9, C10, C12, C13, C14 and C15": "1 H at 1.08 to 1.09 Å and 2 C at 1.35 to 1.46 Å (C–C–C 119 to 126°)", "C2, C5, C6 and C8": "2 C at 1.39 to 1.40 Å (119 to 122° apart) and 1 Cl at 1.72 to 1.73 Å", "C3 and C11": "3 C at 1.39 to 1.50 Å", "C4": "1 O at 1.23 Å and 2 C at 1.46 and 1.50 Å", "H1, H2, H3, H4, H5, H6, H7 and H8": "1 C at 1.08 to 1.09 Å", "O": "1 C at 1.23 Å", "Cl1, Cl2, Cl3 and Cl4": "1 C at 1.72 to 1.73 Å"}, "lowest_mixture_of_other_formulas": [{"formula": "C", "share_of_atoms": 0.518}, {"formula": "HCl", "space_group": "Cmc2_1", "share_of_atoms": 0.214, "formation_energy_eV_per_atom": -0.632, "structure_is_from": "the Materials Project"}, {"formula": "(H3O)Cl", "space_group": "R3m", "share_of_atoms": 0.179, "formation_energy_eV_per_atom": -0.969, "structure_is_from": "the Materials Project"}, {"formula": "CH4", "space_group": "I-43m", "share_of_atoms": 0.089, "formation_energy_eV_per_atom": -0.258, "structure_is_from": "the Materials Project"}], "energy_above_that_mixture_meV_per_atom": 252}, "measured": ["Measured at an unlisted temperature: a = 3.888 Å, b = 6.751 Å, c = 13.779 Å, α = 97.62°, β = 96.18° and γ = 92.02° (Fun et al., Acta Crystallographica E, 2011; COD 2229062). The relaxed volume is 6.6% smaller. In the measured cell, the relaxed fractional coordinates put every atom but H within 0.10 Å of its measured place, and every H within 0.25 Å. A measured place of H is often rough, above all where it was found with X-rays, which hardly see H and put it too near the atom that it is bonded to.", "Measured: volume 12.71 Å³/atom (296 K, diffraction)."], "structure": {"cell": {"a": 3.724, "b": 6.7, "c": 13.606, "alpha": 98.74, "beta": 97.06, "gamma": 92.32}, "sites": [["C", "1a", 0, 0, 0], ["C", "1a", 0.0126, 0.8698, 0.4639], ["C", "1a", 0.0906, 0.864, 0.2619], ["C", "1a", 0.1249, 0.8446, 0.1519], ["C", "1a", 0.1561, 0.0432, 0.4336], ["C", "1a", 0.1936, 0.0377, 0.332], ["C", "1a", 0.6126, 0.4728, 0.9249], ["C", "1a", 0.6407, 0.4365, 0.8228], ["C", "1a", 0.7251, 0.3296, 0.9831], ["C", "1a", 0.7833, 0.2618, 0.7784], ["C", "1a", 0.8694, 0.1507, 0.9411], ["C", "1a", 0.8978, 0.1207, 0.838], ["C", "1a", 0.9134, 0.6951, 0.3951], ["C", "1a", 0.9544, 0.6934, 0.2955], ["C", "1a", 0.9788, 0.0018, 0.0984], ["H", "1a", 0.1306, 0.8749, 0.9608], ["H", "1a", 0.4992, 0.6085, 0.9588], ["H", "1a", 0.7002, 0.3598, 0.0624], ["H", "1a", 0.8066, 0.2385, 0.6991], ["H", "1a", 0.8042, 0.5631, 0.4209], ["H", "1a", 0.8461, 0.1205, 0.1409], ["H", "1a", 0.8774, 0.559, 0.2407], ["H", "1a", 1.0153, 0.9848, 0.8052], ["O", "1a", 0.2604, 0.6939, 0.1123], ["Cl", "1a", 0.2841, 0.2574, 0.5193], ["Cl", "1a", 0.3841, 0.2496, 0.2952], ["Cl", "1a", 0.4874, 0.6121, 0.7485], ["Cl", "1a", 0.9527, 0.8667, 0.587]], "relaxed_in": "r²SCAN+rVV10", "before_relaxation": {"source": "a measured one from the Crystallography Open Database", "space_group": "P1", "cell": {"a": 3.888, "b": 6.751, "c": 13.779, "alpha": 97.62, "beta": 96.18, "gamma": 92.02}, "sites": [["C", "1a", 0, 0, 0], ["C", "1a", 0.0081, 0.8613, 0.4582], ["C", "1a", 0.0895, 0.8623, 0.2594], ["C", "1a", 0.1274, 0.8458, 0.1508], ["C", "1a", 0.1524, 0.0332, 0.428], ["C", "1a", 0.191, 0.0302, 0.328], ["C", "1a", 0.6041, 0.4619, 0.9182], ["C", "1a", 0.6239, 0.423, 0.819], ["C", "1a", 0.7259, 0.3241, 0.9785], ["C", "1a", 0.7587, 0.2504, 0.7768], ["C", "1a", 0.863, 0.1467, 0.9386], ["C", "1a", 0.8787, 0.113, 0.8368], ["C", "1a", 0.9102, 0.6945, 0.3915], ["C", "1a", 0.9507, 0.6934, 0.2931], ["C", "1a", 0.9789, 0.0015, 0.0957], ["H", "1a", 0.1136, 0.895, 0.9688], ["H", "1a", 0.5105, 0.579, 0.9449], ["H", "1a", 0.716, 0.3502, 0.046], ["H", "1a", 0.7688, 0.2268, 0.7092], ["H", "1a", 0.8158, 0.5814, 0.4126], ["H", "1a", 0.8666, 0.1043, 0.1291], ["H", "1a", 0.8848, 0.5789, 0.2486], ["H", "1a", 0.9714, 0.9965, 0.809], ["O", "1a", 0.264, 0.7005, 0.1123], ["Cl", "1a", 0.2773, 0.2411, 0.5111], ["Cl", "1a", 0.3792, 0.2386, 0.29], ["Cl", "1a", 0.4678, 0.5946, 0.7428], ["Cl", "1a", 0.9526, 0.8556, 0.5799]]}}, "notes_on_the_results": {"notes": ["DFT reaches this structure both by itself and after a learned potential has taken the relaxation's first steps. No distortion of lower symmetry was looked for, except any that an order of spins or orbitals brings, so the crystal may be unstable against one.", "Its volume ends 7% smaller than in the measured structure from which it began. The calculation leaves out thermal and zero-point expansion.", "The strongest bonds, judged by their lengths, form separate C₁₅H₈OCl₄ groups, and the shortest contact between those is H–H at 2.29 Å. Between atoms other than H it is C–O at 3.20 Å.", "No moments survive from a start with parallel spins.", "The band gap is indirect, from Γ to the zone-boundary point k = (0.5, 0, −0.5). The least direct gap lies at Γ. Here k is in the reciprocal axes of the conventional cell."]}, "run_times": {"relaxation_and_ground_state": ["The learned potential PET-MAD, first guess at the structure, which DFT may not use (28 atoms): 25 s on 4 vCPUs (AMD EPYC).", "r²SCAN+rVV10 single point, 2 runs (28 atoms, 30 k-points, spin-polarised): 12 to 13 s each on 16 vCPUs (AMD EPYC).", "r²SCAN+rVV10 relaxation, 4 runs (28 atoms): from 13 s (36 k-points, 2 steps) to 25 s (140 k-points, 2 steps) on 16 vCPUs, summing to 78 s.", "r²SCAN+rVV10 single point with band energies, 3 runs (28 atoms, 36 k-points): from 10 s (bands at 29 k-points) to 17 s (bands at 140 k-points) on 16 vCPUs (AMD EPYC), summing to 42 s.", "Together these used 40 vCPU-minutes."]}}